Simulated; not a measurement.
{"formula": "DyHo2YN4", "space_group": "P2/m", "property": "band gap", "method": {"name": "HSE06, without phonons or spin–orbit coupling", "program": "our DFT code", "known_error": "In our tests on six semiconductors with 4f electrons in the core, HSE06's gap was narrower than the measured one, mostly an edge of absorption, by 0.35 eV on average and by up to 0.6."}, "notes": ["Real 4f levels can lie within the gap, and absorb light below it.", "The remaining notes are on the crystal's structure and ground state.", "Dy and Ho are calculated as trivalent, with their 4f electrons held in the core, so those moments and levels are left out. Their PAW files are pslibrary's, regenerated with an added f projector that was set by agreement with VASP."], "values": {"band_gap_eV": 0.93, "gap_type": "direct", "valence_top_at": "Γ", "conduction_bottom_at": "Γ", "least_direct_gap_eV": 0.93}, "structure": {"cell": {"a": 5.967, "b": 3.445, "c": 5.967, "beta": 109.47}, "sites": [["Dy", "1a", 0, 0, 0], ["Ho", "1f", 0, 0.5, 0.5], ["Ho", "1g", 0.5, 0, 0.5], ["Y", "1e", 0.5, 0.5, 0], ["N", "2m", 0.2492, 0, 0.7482], ["N", "2n", 0.2504, 0.5, 0.2517]], "relaxed_in": "r²SCAN", "starting_structure": "a calculated one from the Alexandria database"}, "ground_state": {"method": "r²SCAN", "program": "our DFT code", "energy_above_hull_meV_per_atom": 2, "band_gap_eV": 0.44, "magnetic_order_without_4f_moments": "none"}, "run_times": {"this_property": ["Our DFT code, HSE06 single point with band energies (8 atoms, 128 k-points, bands at 2 k-points): 70 s on 16 vCPUs (Intel Xeon)."]}}